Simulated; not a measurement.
{"formula": "BPO4", "space_group": "I-4", "property": "relaxed structure and ground state", "method": {"name": "r²SCANh", "program": "dft", "in_general": "The crystal is relaxed with density functional theory in a plane-wave PAW code, using r²SCANh, a hybrid of r²SCAN with a tenth of exact exchange, with spin. DFT starts from a learned potential's guess (PET-MAD or PET-OMat) where that lies near the starting structure, and from the starting structure too where the guess goes far. A few collinear magnetic orders are tried wherever a moment survives, and the relaxation keeps the starting symmetry unless such an order lowers it. All this is at 0 K, for perfectly ordered crystals, without zero-point energy, spin–orbit coupling, a Hubbard U or long-range dispersion forces. Here r²SCAN relaxes each crystal first and searches its magnetic orders. r²SCANh then relaxes it again on a coarser k-mesh, and its energy is corrected to the usual mesh by the change that r²SCAN shows between the two. That leaves an error of about 2 meV per atom in an insulator, and up to 20 in a metal. Where both functionals give a crystal no moments and a gap of over 0.15 eV, and r²SCAN shows that the coarser mesh displaces its structure, that is corrected in the same way."}, "structure": {"cell": {"a": 4.342, "c": 6.644}, "sites": [["B", "2a", 0, 0, 0], ["P", "2c", 0, 0.5, 0.25], ["O", "8g", 0.1383, 0.2415, 0.1231]], "relaxed_in": "r²SCANh", "starting_structure": "a measured one from the Crystallography Open Database", "before_relaxation": {"space_group": "I-4", "cell": {"a": 4.332, "c": 6.64}, "sites": [["B", "2a", 0, 0, 0], ["P", "2c", 0, 0.5, 0.25], ["O", "8g", 0.138, 0.24, 0.119]]}}, "values": {"volume_Å3_per_atom": 10.44, "density_g_per_cm3": 2.8, "formation_energy_eV_per_atom": -2.512, "band_gap_eV": 9.3, "least_direct_gap_eV": 9.52, "magnetic_order": "none"}, "measured": ["Measured at an unlisted temperature: a = 4.332 Å and c = 6.640 Å (Zeitschrift für Physikalische Chemie, Abteilung B: Chemie der Elementarprozesse, Aufbau der Materie 24, 215, 1934; COD 1010299). Cells that old were often given in kX units, and so may be 0.2% too short. The relaxed volume is 0.5% larger. In the measured cell, the relaxed fractional coordinates put every atom within 0.03 Å of its measured place."], "notes_on_the_results": {"notes": ["Relaxed BPO₄: space group I-4, 6 atoms in the primitive cell, 10.44 Å³ per atom, 2.80 g/cm³", "Neighbours: B has 4 O at 1.46 Å. P has 4 O at 1.53 Å. O has 1 B at 1.46 Å and 1 P at 1.53 Å (B–O–P 133°).", "Formation energy: −2.512 eV per atom, from α-rhombohedral B (space group R-3m), black P (space group Cmce; measured enthalpies usually start from red P or else from white P, which lies higher) and O₂ molecules.", "Magnetism: no moments.", "r²SCAN had relaxed the crystal to 10.51 Å³ per atom.", "Band gap (r²SCANh): 9.30 eV, indirect, from the zone-boundary point k = (0, 0, 1) to Γ. The least direct gap is 9.52 eV, at Γ. On this structure r²SCAN's gap is 8.33 eV, and its least direct gap is 8.54 eV. Here k is in the reciprocal axes of the conventional cell."]}, "run_times": {"this_calculation": ["r²SCAN single point, 4 runs (6 atoms): from 2 s (4×4×4 k-mesh) to 12 s (144 k-points, spin-polarised) on 4 vCPUs, summing to 23 s.", "r²SCAN relaxation (6 atoms, 144 k-points, 6 steps): 7 s on 4 vCPUs (AMD EPYC).", "r²SCANh relaxation (6 atoms, 4×4×4 k-mesh, 5 steps): 35 s on 16 vCPUs (Intel Xeon).", "r²SCAN single point with band energies, 2 runs (6 atoms, 144 k-points): 3 s (bands at 21 k-points) and 4 s (bands at 126 k-points) on 4 vCPUs (AMD EPYC).", "r²SCANh single point with band energies (6 atoms, 75 k-points, bands at 4 k-points): 11 s on 16 vCPUs (Intel Xeon).", "Together these used 15 vCPU-minutes."]}}